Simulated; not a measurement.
{"formula": "Bi4Ti3O12", "space_group": "Pc", "property": "doping limits", "method": {"name": "r²SCAN supercells of the charged native defects, at one k-point, corrected for their size, and set against HSE06's band edges", "program": "VASP 6.6.1, with our DFT code for the band edges and the permittivity, and pydefect 0.10.1 for the correction", "known_error": "Where two crystals' limits differed by 0.75 eV or more, the one with the lower value had reached the higher measured carrier density in 26 of 26 p-type pairs, mostly against three oxides, and 36 of 47 n-type ones, and in wide gaps the limits can be too hopeful by 0.7 eV or more."}, "notes": ["The limits are from vacancies of Bi, Ti and O; interstitial Bi, Ti and O; the antisites O on Ti, O on Bi, Ti on O, Ti on Bi, Bi on O and Bi on Ti. Of the sites of Bi and O, only three each were calculated. Net charges are in brackets, with any spin. With its electrons paired, each is taken at its usual charges, or, if it has none, at growing charges of both signs, up to one that is too great for it, and beyond 4 only as far as its ions' full charges lead. Unpaired electrons are tried where one of those states has a level for them. A listed state needn't be the defect's stable one anywhere in the gap, and at a high charge may include carriers that the host traps beside it. The supercell has 152 atoms, and its images lie 10.9 Å apart. There, at one mean-value k-point, away from Γ, VASP relaxed 158 defect structures with PBEsol, and then, with r²SCAN, each defect's best at each charge that it held. A relaxation stops, often at its first step in the second functional, once it is predicted to gain under 4 meV more in the first or 8 meV in the second, and that gain is counted. One that runs out of steps may have up to 50 meV left. The size correction (after Kumagai and Oba) uses a static permittivity of 51 to 102 by axis.", "A limit is the Fermi level at which the first of these native defects costs nothing, and says nothing of whether a dopant dissolves or is shallow.", "The remaining notes are on the crystal's structure and ground state.", "With spin–orbit coupling a gap in r²SCAN is usually too narrow, so it needn't be nearer the real one than the gap without."], "caution": "The crystal's structure or ground state is in some doubt; see the notes after the results.", "structure": {"cell": {"a": 16.789, "b": 5.41, "c": 5.464, "beta": 99.33}, "sites": [["Bi", "2a", 0, 0.227, 0], ["Bi", "2a", 0.154, 0.2712, 0.5815], ["Bi", "2a", 0.4459, 0.2464, 0.7437], ["Bi", "2a", 0.7114, 0.25, 0.8803], ["Ti", "2a", 0.3225, 0.2508, 0.2317], ["Ti", "2a", 0.5814, 0.2524, 0.3573], ["Ti", "2a", 0.8346, 0.252, 0.49], ["O", "2a", 0.0782, 0.4896, 0.8176], ["O", "2a", 0.0784, 0.01, 0.3177], ["O", "2a", 0.2183, 0.3041, 0.1861], ["O", "2a", 0.3347, 0.0352, 0.5378], ["O", "2a", 0.3584, 0.4838, 1.0006], ["O", "2a", 0.4656, 0.1856, 0.348], ["O", "2a", 0.5661, 0.4633, 0.6677], ["O", "2a", 0.6004, 0.0267, 0.1244], ["O", "2a", 0.6983, 0.3229, 0.4671], ["O", "2a", 0.8001, 0.0282, 0.2177], ["O", "2a", 0.8276, 0.4515, 0.8026], ["O", "2a", 0.9397, 0.191, 0.5527]], "relaxed_in": "r²SCAN", "starting_structure": "a calculated one from the Materials Project"}, "values": {"host_band_gap_eV": 3.83, "p_type_limit_above_valence_band_eV": null, "n_type_limit_below_conduction_band_eV": 1.12, "growth_for_these_limits": "the best for each doping"}, "ground_state": {"method": "r²SCAN", "program": "our DFT code", "energy_above_hull_meV_per_atom": 0, "magnetic_order": "none"}, "notes_on_the_results": {"notes": ["Aligned by the mean electrostatic potential, HSE06's valence-band top lies 0.55 eV below r²SCAN's, and its conduction-band bottom 0.50 eV above r²SCAN's, whose gap is 2.77 eV with the supercell's settings. These values leave out spin–orbit coupling, which narrows the ground state's gap by 0.13 eV. HSE06 can make a gap this wide too narrow, and both limits too hopeful. In our tests the limits were up to 0.7 eV too hopeful in main-group oxides and nitrides, and the gaps fell shortest in salts, while those of titanates and a tantalate were about right. The chemical potentials are bounded by the crystal's competing phases, calculated in our DFT code with r²SCAN at 0 K, and by O₂ at 1000 K and 1 bar, with free energies from CODATA and the NIST-JANAF tables. Any lower form of its own formula is ignored.", "p-type limit: not settled, since the whole cell rearranged around one form of interstitial Bi (5+), which might pin first. The structures that did settle put it at 1.08 eV or more, counted from the valence-band top into the gap. With the Fermi level at that value, Ti on O (6+) costs nothing. This is with chemical potentials, counted from the elements at 0 K, of −1.58 eV for Bi, −7.99 eV for Ti and −1.10 eV for O, in equilibrium with O₂ gas at 1000 K and 1 bar and solid Bi₁₂TiO₂₀ from the Materials Project.", "In that growth, with the Fermi level at the valence-band top, the formation energies, in the order in which the donors would pin it, are −6.47 eV for Ti on O (6+), −2.12 eV for the O vacancy (2+), −3.83 eV for interstitial Ti (4+), −3.47 eV for Bi on O (5+), −3.30 eV for interstitial Bi (5+), −2.21 eV for interstitial Bi (4+, spin 1/2), −2.75 eV for Ti on O (5+, spin 1/2), −0.40 eV for Bi on Ti (+), −1.46 eV for Bi on O (4+, spin 1/2), −1.02 eV for interstitial Bi (3+), 0.22 eV for Ti on O (4+), 0.07 eV for Ti on Bi (+), 1.27 eV for Bi on O (3+), 3.33 eV for O on Ti (4+), 3.26 eV for Ti on O (3+, spin 1/2), 3.68 eV for O on Ti (3+, spin 1/2), 2.74 eV for interstitial Bi (2+, spin 1/2), 3.76 eV for Bi on O (2+, spin 1/2), 4.90 eV for O on Ti (2+), 6.25 eV for Ti on O (2+), 5.39 eV for O on Ti (+, spin 1/2), 6.28 eV for Bi on O (+) and 6.73 eV for O on Bi (+). For a lower form of Ti on O (4+) there is only a rough estimate from PBEsol, by which it would pin the Fermi level later. Ti on O (6+) has 4 O at 1.80 to 1.83 Å, where O had 1 Ti at 1.75 Å (of which 1 Ti is now 3.55 Å away), and lies 1.7 Å off the site, and one O atom has moved 2.9 Å towards the defect's site.", "n-type limit: 1.12 eV, counted from the conduction-band bottom into the gap. With the Fermi level there, the Bi vacancy (3−) costs nothing. This is in the growth that favours n-type doping most, with chemical potentials, counted from the elements at 0 K, of 0.00 eV for Bi, −5.52 eV for Ti and −2.25 eV for O, in equilibrium with elemental Bi and solid Bi₂Ti₄O₁₁ from the Materials Project.", "In that growth, with the Fermi level at the conduction-band bottom, the formation energies, in the order in which the acceptors would pin it, are −3.36 eV for the Bi vacancy (3−), −3.54 eV for the Ti vacancy (4−), −4.26 eV for O on Bi (5−), −0.87 eV for interstitial O (2−), −1.71 eV for O on Bi (4−, spin 1/2), −0.43 eV for O on Ti (4−), 0.02 eV for O on Bi (3−), 0.14 eV for Bi on Ti (−), 1.12 eV for O on Ti (3−, spin 1/2), 4.35 eV for O on Ti (2−), 8.59 eV for Ti on O (2−), 4.96 eV for Bi on O (−), 5.78 eV for O on Bi (−) and 6.64 eV for O on Ti (−, spin 1/2). For a lower form of O on Ti (4−) there is only a rough estimate from PBEsol, by which it would pin the Fermi level later. Around the Bi vacancy (3−), its 6 nearest O (at first 2.26 to 2.54 Å away) move by 0.1 to 0.3 Å outwards.", "O on Bi (3+) and O on Bi (2+) are left out, since each doesn't hold that charge here, and takes electrons from the valence band or from distant atoms. Interstitial O (3−), O on Ti (6−), O on Ti (5−), Ti on O (4−), Ti on O (−), Ti on O (3−), Bi on O (3−) and Bi on O (2−) are left out, since each doesn't hold that charge here, and gives electrons to the conduction band or to distant atoms. Whether a defect holds a charge was tested only in PBEsol or r²SCAN, so a state that is left out might be held with the Fermi level between r²SCAN's band edge and HSE06's. One of the runs for O on Bi (5−) gave no usable energy, so a cheaper form may have been missed. A hole or an electron in a wide orbital that is made of a band's own states is taken to move with that band's edge from r²SCAN to HSE06. The formation energies above include that change, which is 0.50 eV for interstitial Bi (2+, spin 1/2), 1.11 eV for O on Bi (+) and 0.50 eV for Ti on O (5+, spin 1/2).", "The remaining notes are on the crystal's structure and ground state.", "The ground state's band edges weren't searched for again with spin–orbit coupling, so its gap with that may be too wide.", "Without spin–orbit coupling, a wide gap in r²SCAN of an oxide of Bi is typically within about 10% of the measured edge of absorption."]}, "run_times": {"this_property": ["Our DFT code, r²SCAN single point (38 atoms, 24 k-points): 41 s on 4 vCPUs (AMD EPYC).", "Our DFT code, HSE06 single point with band energies (38 atoms, 30 k-points, bands at 4 k-points): 5.2 min on 32 vCPUs (AMD EPYC).", "Our DFT code, r²SCAN single point with band energies (38 atoms, 50 k-points, bands at 4 k-points): 23 s on 16 vCPUs (AMD EPYC).", "Our DFT code, r²SCAN DFPT Γ-point phonons, permittivity and Born charges with their ground state (38 atoms, 40 k-points, further k-points of its own for the field's response): 6.8 min on 16 vCPUs (AMD EPYC).", "Our DFT code, r²SCAN DFPT Γ-point phonons with their ground state (38 atoms, 120 k-points): 25 min on 16 vCPUs (AMD EPYC).", "pydefect, finite-size charge corrections, 194 runs: 2 to 5 s each on 4 vCPUs, summing to 9.8 min.", "Its runs, timed or not, include those on the perfect crystal, and any on an element, but not those behind its hull of competing phases."]}}